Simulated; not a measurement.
{"title": "A matched pair for the selective deposition of Ru: Ru(EtCp)₂, with triazole as the inhibitor, on Ru(0001) and on SiO₂", "precursor": "Ru(EtCp)₂ [bis(ethylcyclopentadienyl)ruthenium]", "inhibitor": "triazole [1,2,4-triazole]", "co-reactant": "H₂ [hydrogen]", "series": ["Selective deposition: Ru(EtCp)₂ [bis(ethylcyclopentadienyl)ruthenium], after each inhibitor, on two surfaces. The first is bare Ru(0001), and the second is amorphous SiO₂ with 4.1 OH per nm²"], "method": "Plane-wave PAW DFT, on periodic slabs. Learned potentials quenched any glass and proposed the poses and paths, and r²SCAN+rVV10 refined the lowest, so it gives the structures, bond lengths and charges. The other functionals' energies are single points on those structures, with hybrids only where the slab has a gap. A lower pose or path may exist, and only a few sorts of first reaction were searched. On a layer those were up to three sorts at what is left of the surface, and one attack on the inhibitor.", "known_errors": "Such calculations failed our test of whether they predict a measured selectivity. A kinetic rule, which we fixed beforehand, turned their energies into a call of growth on one surface, on the other, or with no selectivity. It was right for 22 of 50 published cases (44%), where always saying “no selectivity” is right for 25. Of the 25 selective cases it got 6 and had 3 backwards, and it called 9 of the other 25 selective. Where all the functionals agreed it was right for 19 of 38. On 24 further cases it got 11, as does that same guess. This tests the slabs, the energies and that rule together, and says nothing of any one energy's accuracy. The simpler comparisons of rates that are given here weren't tested themselves, and neither they nor the methods' agreement should be read as a forecast of whether or where a film grows. Each surface is one small, ideal patch, which is taken to stay as it is. A rate is that of the most reactive site that was found, however scarce, so a face with few such sites can seem as reactive as one with many. Steps, grain boundaries, dirt, later reactions, the precursor's decomposition in the gas and the growth of nuclei are left out, so a ratio of first steps' rates isn't a film's selectivity. This method's transition states missed our check against measurements: r²SCAN+rVV10 put 18 of 19, mostly of small molecules on silicon and metals, lower against the gas than experiments do, and was off by 0.38 eV on average (76% of their mean size, or 3.7 decades in a rate at 250 °C), and rev-vdW-DF2 by 0.30 eV (59%). A second check judged r²SCAN+rVV10's mean errors by pass marks that we fixed beforehand. Its measurements are mostly of small molecules, and its desorptions mostly of weakly bound ones, near 200 K. The 55 free-energy barriers to desorption from metals were 22% off, mostly too high, which passes, but is no better than guessing one value for all (rev-vdW-DF2 was 30% off, mostly too low, and misses). Without Au and Ag r²SCAN+rVV10's error is 32%, which would miss. The 31 on bare oxides and graphite were 18% off, which passes (rev-vdW-DF2 was 29% off, and misses). The 20 prefactors of desorption were 1.5 decades off, mostly too high, which only just passes, but is no better than guessing one value for all. The 16 free-energy barriers to a first reaction on metals were 26% off, mostly too low, which misses (rev-vdW-DF2 was 26% off, mostly too low, and misses). The 14 free-energy barriers to a layer's decomposition on metals were 51% off, mostly too high, which misses, and is no better than guessing one value for all (rev-vdW-DF2 was 50% off, and misses). The worst was four times too high, in a perfect layer that left its fragments no free site, and 3 more layers gave no value. The 10 chances that a precursor reacts at a collision were 4.2 decades off, too high in 8, which misses, and is no better than guessing one value for all (rev-vdW-DF2 was 4.0 decades off, too high in 8, and misses). About half of those references are our estimates from the dose that saturates a face, whereas the calculation is for its best site. The 12 chances that H₂ or CH₄ reacts at a collision with a metal were 1.6 decades off, too high in 12, which passes (rev-vdW-DF2 was 1.0 decades off, too high in 10, and passes). The 43 full layers' densities were 27% off, which misses. On metals the outcome was right for 42 of 43 molecules that react on heating, and 18 of 27 that leave whole, which misses. Another 5 of its slowest cases hadn't ended. No rate was checked for a precursor of Mo, Ru or Hf, on a native oxide, or for any precursor on a layer. The SiO₂ slab isn't in its lowest form. The values here count from the slab as it was prepared, unless they say otherwise.", "definitions": "Energies are electronic ones, in eV, with no zero-point term. A binding energy, a top and a reaction energy count from the surface and the molecule apart, and are negative where they lie lower. A reaction's top is its highest saddle, or what stands in for one, and its products may lie higher still. Its barrier is that top above the whole molecule's bound state, as it's given. No barrier was searched between that state and the gas or a path's start, so the desorption barrier is taken as the binding's size. A reaction's values are those of the site where its path was followed, and its product may lie lower at another. A table of the fastest reaction's rates takes each method's own fastest at each temperature. But on a layer each reaction's way in from the gas was followed too, and gives the top where it's the harder step. A layer's loss counts from the intact layer, with any co-reactant apart. It's that of one of the better-held molecules, so a weaker one may go sooner, and the last ones later. A method that has no value for it is given r²SCAN+rVV10's in the fates. Those and the uptakes are a freshly dosed layer's, before any co-reactant. A star marks what is bound to the surface, and ·H a molecule or ligand that has taken up a hydrogen.", "rates": {"about": "Rates are by transition-state theory, from each named method's energies on r²SCAN+rVV10's structures, with a value for each temperature. The spread is the range of the methods' logarithms. rev-vdW-DF2 and optB88-vdW are close kin, so their agreement shows little. Gases are ideal, with their translation, rigid rotation, symmetry number and spin. Calculated vibrations are r²SCAN+rVV10's harmonic ones, of the whole molecule and of the surface's light atoms that it engages. A small imaginary one counts as real, and any under 50 cm⁻¹ is raised to that. Estimated vibrations come from a rule of ours, which turns a gas's rigid motions into soft vibrations and is fitted to calculated ones, so their prefactors are only typical ones. On 919 calculated states, most of them outside that fit, it misses the free energy's thermal part by 12% on average (about 13-fold in a rate at 280 °C), and by far more with bulky ligands, so it's shifted to match a like calculated state where there is one. For a bulky precursor that is bonded or reacting on an insulator's layer, that shift instead comes from fits of ours to how tightly its structure is held, made on about 4,000 calculated states. With each face left out in turn, they miss those states' thermal part by 5% on average (about threefold in a rate at 250 °C). They're less sure in the most crowded states, and at a top that is no saddle. On a conductor's layer the same fits are used, and are less sure, since they were made on insulators. They're corrected there by half of their mean miss on the clean face, for that precursor or else for others. Every site is taken to cover 0.2 nm², to match the calculated one, to ignore its neighbours and to trap each molecule that strikes it while it's empty. Desorption follows from that by detailed balance. “At once” marks a constant over kT/h, about 10¹³ s⁻¹, where this theory fails and no spread is given. A reaction's rate is how fast an unreacted site is converted for good, if that were its only reaction. A product can fall back until its by-product leaves, or until a further step uses it up, which is assumed to take a second. Only the time that a site spends unreacted is counted, so a rate can exceed that step's. A layer's group that leaves as a molecule counts as lost only once it's in the gas. An H atom that splits off an arriving molecule on a metal is assumed not to return. The rate includes the wait for a molecule, so it can't exceed the collisions, and methods that all reach that limit may still differ on the barrier. Tunnelling, other conformers and a weakly bound molecule's free gliding are left out, so the spread isn't the whole error. These are single steps on an ideal face, and not rates of growth.", "celsius": [150, 250, 350], "pressures_Pa": {"precursor": 10, "inhibitor": 100, "co-reactant": 100}}, "surfaces": {"Ru(0001)": {"is": "bare Ru(0001)", "work_function_eV": {"r²SCAN+rVV10": 5.15}}, "SiO₂": {"is": "amorphous SiO₂ with 4.1 OH per nm²", "note": "This is one patch of 1.5 nm² of one glass, whose sites differ from each other and from other patches'. It has strained small rings, and hollows about 5 Å deep.", "slab's_band_edges_from_the_vacuum_eV": {"r²SCAN+rVV10": {"highest_filled": -8.15, "lowest_empty": -1.93}, "HSE06-D3(BJ)": {"highest_filled": -9.09, "lowest_empty": -1.75}}}}, "precursor_on_the_clean_surfaces": {"Ru(0001)": {"cell": "1.01 nm², 64 atoms before the gas, 3×3 k-points and 510 eV", "doubts": ["Some of these results are doubtful; see the notes after them."], "whole_molecule": {"held_by": "3 bonds between its Ru and the face's Ru and 5 bonds between its C and the face's Ru", "shortest_distances_Å": {"its Ru to the face's Ru": 2.56, "its C to the face's Ru": 2.14}, "its_most_stretched_bond": "Ru–C, by 114%", "bader_charge_of_the_bound_molecule_e": -0.38, "binding_energy_eV": {"r²SCAN+rVV10": -3.15, "optB88-vdW": -2.62}, "vibrations": "calculated", "desorption": {"log10_prefactor_per_second_at_250_C": 18.1, "log10_rate_constant_per_second": {"r²SCAN+rVV10": [-20.3, -13.0, -8.0], "rev-vdW-DF2": [-15.0, -8.6, -4.3], "optB88-vdW": [-14.0, -7.9, -3.7], "spread": [6.3, 5.1, 4.3]}}}, "fastest_reaction_by_r²SCAN+rVV10_at_250_C": {"equation": "Ru(EtCp)₂ → C₁₄H₁₇Ru* + H*, by C–H scission", "doubts": ["Its top is the highest structure on the lowest way through all that DFT's search calculated, and may be no true saddle.", "Some of these results are doubtful; see the notes after them."], "sort": "scission of one of its C–H bonds", "lengths_at_its_top_Å": {"C–H, parting": 1.44}, "bader_charge_of_the_gas's_atoms_at_its_end_e": -0.59, "reaction_energy_eV": {"r²SCAN+rVV10": -3.94, "rev-vdW-DF2": -3.44, "optB88-vdW": -3.31, "spread": "0.63 eV (16%)"}, "vibrations": "calculated", "log10_prefactor_per_second_at_250_C": 13.0, "notes_on_the_results": {"doubts": ["An approximate top stands in for its transition state, so its rate is rough.", "On its path the molecule comes near its periodic image, so the values include that contact."]}}, "other_reactions": [{"equation": "Ru(EtCp)₂ → Ru(EtCp)* + EtCp*", "no_result": "DFT followed it, but its top, its product or its rate was unsound, so its values are left out. As calculated it wasn't clearly faster than those that are given, though it might be."}], "notes_on_the_results": {"doubts": ["The bound molecule comes within 2.3 Å of its periodic image, so its energy includes that contact.", "The bound molecule has a bond far longer than in the gas (Ru–C, by 114%), so it's only loosely called whole. Its binding, and the barriers that count from it, are those of a molecule that has already opened or partly come apart."]}}, "SiO₂": "It isn't given here."}, "inhibitor_on_the_clean_surfaces": {"Ru(0001)": {"cell": "1.01 nm², 64 atoms before the gas, 3×3 k-points and 510 eV", "whole_molecule": {"held_by": "3 bonds between its N and the face's Ru and 2 bonds between its C and the face's Ru", "shortest_distances_Å": {"its N to the face's Ru": 2.12, "its C to the face's Ru": 2.28}, "its_most_stretched_bond": "N–N, by 8%", "bader_charge_of_the_bound_molecule_e": -0.53, "binding_energy_eV": {"r²SCAN+rVV10": -1.63, "rev-vdW-DF2": -1.29, "optB88-vdW": -1.17, "spread": "0.46 eV (28%)"}, "vibrations": "calculated", "desorption": {"log10_prefactor_per_second_at_250_C": 18.2, "log10_rate_constant_per_second": {"r²SCAN+rVV10": [-0.9, 2.8, 5.2], "rev-vdW-DF2": [3.0, 6.0, 7.9], "optB88-vdW": [4.6, 7.2, 8.9], "spread": [5.5, 4.4, 3.7]}}}, "fastest_reaction_by_r²SCAN+rVV10_at_250_C": {"equation": "triazole → C₂H₂N₃* + H*, by C–H scission", "doubts": ["Some of these results are doubtful; see the notes after them."], "sort": "scission of one of its C–H bonds", "lengths_at_its_top_Å": {"C–H, parting": 1.13}, "bader_charge_of_the_gas's_atoms_at_its_end_e": -0.71, "reaction_energy_eV": {"r²SCAN+rVV10": -2.35, "rev-vdW-DF2": -2.05, "optB88-vdW": -1.95, "spread": "0.40 eV (17%)"}, "vibrations": "calculated", "log10_prefactor_per_second_at_250_C": 13.7, "notes_on_the_results": {"doubts": ["Its reaction energy is that of a lower form of the product, to which no way was calculated."]}}, "other_reactions": [{"equation": "triazole → C₂H₃N₃*, with its ring open", "doubts": ["Some of these results are doubtful; see the notes after them."], "r²SCAN+rVV10": {"reaction_energy_eV": -3.34}, "notes_on_the_results": {"doubts": ["Its reaction energy is that of a lower form of the product, to which no way was calculated."]}}, {"equation": "triazole → C₂H₂N₃* + H*, by N–H scission", "r²SCAN+rVV10": {"reaction_energy_eV": -2.45}}]}, "SiO₂": {"cell": "1.45 nm², 101 atoms before the gas, 1×1 k-points and 540 eV", "whole_molecule": {"held_by": "2 hydrogen bonds between its N and the face's H and 1 hydrogen bond between its H and the face's O", "shortest_distances_Å": {"its N to the face's H": 1.81, "its H to the face's O": 1.92}, "bader_charge_of_the_bound_molecule_e": 0.07, "binding_energy_eV": {"r²SCAN+rVV10": -1.26, "rev-vdW-DF2": -1.18, "optB88-vdW": -1.33, "ωB97M-V": -1.26}, "vibrations": "calculated", "desorption": {"log10_prefactor_per_second_at_250_C": 17.3, "log10_rate_constant_per_second": {"r²SCAN+rVV10": [3.5, 6.2, 7.9], "rev-vdW-DF2": [4.5, 6.9, 8.6], "optB88-vdW": [2.6, 5.4, 7.3], "HSE06-D3(BJ)": [3.8, 6.4, 8.1], "ωB97M-V": [3.5, 6.2, 8.0], "spread": [1.9, 1.5, 1.3]}}}, "fastest_reaction_by_r²SCAN+rVV10_at_250_C": {"equation": "OH* + triazole → C₂H₂N₃* + H₂O", "sort": "condensation of its N–H with the face's O–H group", "lengths_at_its_top_Å": {"N–H, parting": 1.01, "Si–O, parting": 1.68, "H–O, forming": 2.32, "Si–N, forming": 2.07}, "reaction_energy_with_the_by_product_in_the_gas_eV": {"r²SCAN+rVV10": 0.5, "rev-vdW-DF2": 0.46, "optB88-vdW": 0.4, "HSE06-D3(BJ)": 0.43, "ωB97M-V": 0.46, "spread": "0.10 eV (20%)"}, "desorption_barrier_of_the_by_product_eV": {"r²SCAN+rVV10": 0.73, "rev-vdW-DF2": 0.71, "optB88-vdW": 0.74, "HSE06-D3(BJ)": 0.73, "ωB97M-V": 0.67, "spread": "0.07 eV (10%)"}, "vibrations": "calculated", "log10_prefactor_per_second_at_250_C": 11.4}, "other_reactions": [{"equation": "triazole → C₂H₂N₃* + H*, by N–H scission, opening one of the face's Si–O bonds", "r²SCAN+rVV10": {"reaction_energy_eV": -0.12}, "notes_on_the_results": {"doubts": ["At 250 °C its product mostly falls back."]}}]}}, "inhibitor_layers": {"Ru(0001)": {"form": "a layer of C₂H₃N₃ from triazole, held by N–Ru and C–Ru bonds (triazole → C₂H₃N₃*)", "molecules_in_the_cell": 6, "molecules_per_nm2": 3.8, "height_Å": 3.8, "bonds_to_the_face": {"N–Ru": {"for_each_molecule": 3.7, "mean_Å": 2.1}, "C–Ru": {"for_each_molecule": 0.2, "mean_Å": 2.34}}, "share_of_the_face_hidden_from_above": 0.89, "widest_opening_from_above_Å": 1.8, "widest_opening_with_one_missing_Å": 3.7, "energy_of_adding_the_first_eV": {"r²SCAN+rVV10": -3.58, "rev-vdW-DF2": -3.25, "optB88-vdW": -3.21, "spread": "0.37 eV (10%)"}}, "SiO₂": {"form": "a layer of C₂H₂N₃ from triazole, held by N–Si bonds, in place of some of the face's OH (triazole + OH* → C₂H₂N₃* + H₂O)", "molecules_in_the_cell": 5, "molecules_per_nm2": 3.4, "height_Å": 2.0, "bonds_to_the_face": {"N–Si": {"for_each_molecule": 1.0, "mean_Å": 1.75}}, "hydrogen_bonds": {"the face's O–H to its N": {"for_each_molecule": 0.2, "mean_Å": 1.77}}, "share_of_the_face_hidden_from_above": 0.66, "widest_opening_from_above_Å": 3.5, "widest_opening_with_one_missing_Å": 3.4, "face's_protons_left_in_the_cell": {"O–H": 1}, "energy_of_adding_the_first_eV": {"r²SCAN+rVV10": 0.08, "rev-vdW-DF2": 0.05, "optB88-vdW": -0.01, "HSE06-D3(BJ)": 0.02, "ωB97M-V": 0.09, "spread": "0.10 eV"}, "loss_by_heat": {"equation": "C₂H₂N₃* + H* → triazole", "doubts": ["Some of these results are doubtful; see the notes after them."], "reaction_energy_with_the_by_product_in_the_gas_eV": {"r²SCAN+rVV10": 2.02, "rev-vdW-DF2": 1.86, "optB88-vdW": 2.08, "HSE06-D3(BJ)": 1.97, "ωB97M-V": 2.05, "spread": "0.22 eV (11%)"}, "vibrations": "calculated", "log10_rate_per_molecule_per_second": {"r²SCAN+rVV10": [-5.5, -1.1, 1.9], "rev-vdW-DF2": [-3.6, 0.4, 3.2], "optB88-vdW": [-6.2, -1.7, 1.4], "HSE06-D3(BJ)": [-4.9, -0.6, 2.3], "ωB97M-V": [-5.9, -1.4, 1.6], "spread": [2.6, 2.1, 1.8]}, "notes_on_the_results": {"doubts": ["Another proposed path, which might be lower, came to nothing in DFT.", "The step C₂H₂N₃* + H* → triazole uses up a cell's 1 remaining acidic H, so by itself it can take at most 1 of its 5 molecules, and only thins the layer.", "The layer is crowded, in that its weakest molecule gains 0.6 eV less than a lone one in r²SCAN+rVV10. Any one molecule's loss can relieve that, so a fast loss may only thin the layer."]}}, "loss_by_H₂": {"equation": "C₂H₂N₃* + H₂ → triazole + H*", "doubts": ["Some of these results are doubtful; see the notes after them."], "reaction_energy_with_the_by_product_in_the_gas_eV": {"r²SCAN+rVV10": 0.73, "rev-vdW-DF2": 0.61, "optB88-vdW": 0.79, "HSE06-D3(BJ)": 0.6, "ωB97M-V": 0.78, "spread": "0.19 eV (26%)"}, "vibrations": "calculated", "log10_rate_per_molecule_per_second": {"r²SCAN+rVV10": [-12.2, -9.3, -7.2], "rev-vdW-DF2": [-11.7, -8.8, -6.9], "optB88-vdW": [-12.9, -9.8, -7.7], "HSE06-D3(BJ)": [-12.0, -9.1, -7.1], "ωB97M-V": [-14.9, -11.4, -9.0], "spread": [3.2, 2.6, 2.1]}, "notes_on_the_results": {"doubts": ["The layer is crowded, in that its weakest molecule gains 0.6 eV less than a lone one in r²SCAN+rVV10. Any one molecule's loss can relieve that, so a fast loss may only thin the layer."]}}, "notes_on_the_results": {"doubts": ["By r²SCAN+rVV10 this form wouldn't be taken up in 100 s at 100 Pa and then stay for a second, between 100 and 300 °C, so the layer may not form.", "At 200 °C, with the inhibitor at 100 Pa and what it gives off at 0.1 Pa, this layer's free energy is about 1.7 eV a cell above that of a layer of 1 molecule, by r²SCAN+rVV10 and a lone molecule's thermal terms. So it would fill only with more of the inhibitor, or less of that gas."]}}}, "precursor_on_a_full_layer": {"Ru(0001)": {"cell": "1.57 nm², with 148 atoms in the slab and its layer, 2×2 k-points and a cutoff of 510 eV", "not_searched": ["The clean face's reaction Ru(EtCp)₂ → Ru(EtCp)* + EtCp* wasn't searched here."], "whole_molecule": {"held_by": "no bond or hydrogen bond, going by distances", "shortest_distances_Å": {"its C to an inhibitor's H": 2.32}, "height_of_its_Ru_above_the_undisturbed_layer's_highest_heavy_atom_Å": 3.4, "bader_charge_of_the_bound_molecule_e": -0.01, "binding_energy_eV": {"r²SCAN+rVV10": -0.89, "rev-vdW-DF2": -0.71, "optB88-vdW": -0.96, "spread": "0.25 eV (28%)"}, "vibrations": "estimated", "desorption": {"log10_prefactor_per_second_at_250_C": 18.2, "log10_rate_constant_per_second": {"r²SCAN+rVV10": [9.0, 10.8, 12.0], "rev-vdW-DF2": [11.2, 12.5, "at once"], "optB88-vdW": [8.1, 10.1, 11.4], "spread": [3.1, 2.4, null]}}}, "fastest_reaction_by_r²SCAN+rVV10_at_250_C": {"equation": "Ru(EtCp)₂ → C₁₄H₁₇Ru* + H*, by C–H scission", "doubts": ["Some of these results are doubtful; see the notes after them."], "sort": "scission of one of its C–H bonds", "lengths_at_its_top_Å": {"C–H, parting": 1.59}, "reaction_energy_eV": {"r²SCAN+rVV10": -0.38, "rev-vdW-DF2": -0.05, "optB88-vdW": -0.13, "spread": "0.33 eV (87%)"}, "vibrations": "estimated", "log10_prefactor_per_second_at_250_C": 12.5, "notes_on_the_results": {"doubts": ["By r²SCAN+rVV10 at 250 °C its H could return within a second, so its rate holds only if that H is carried off.", "Its saddle wasn't followed down to the reactants and the products.", "The search moved inhibitors by up to 1.8 Å across the face, and the energies include that. No barrier to those moves was calculated, so the layer may block more than this shows."]}}, "other_reactions": [{"equation": "[C₂H₂N₃]H* + Ru(EtCp)₂ → [C₂H₂N₃]Ru(EtCp)* + EtCpH, where the inhibitor's group is in square brackets", "r²SCAN+rVV10": {"reaction_energy_with_the_by_product_in_the_gas_eV": 3.1}}]}, "SiO₂": {"note": "These take the layer as given, though r²SCAN+rVV10 doesn't show it to stay at 150 or 250 or 350 °C.", "cell": "1.45 nm², with 126 atoms in the slab and its layer, 1×1 k-points and a cutoff of 540 eV", "whole_molecule": {"held_by": "no bond or hydrogen bond, going by distances", "shortest_distances_Å": {"its H to an inhibitor's H": 2.17}, "height_of_its_Ru_above_the_undisturbed_layer's_highest_heavy_atom_Å": 1.6, "bader_charge_of_the_bound_molecule_e": 0.02, "binding_energy_eV": {"r²SCAN+rVV10": -0.79, "rev-vdW-DF2": -0.71, "optB88-vdW": -1.02, "HSE06-D3(BJ)": -0.83, "ωB97M-V": -0.9, "spread": "0.31 eV (39%)"}, "vibrations": "estimated", "desorption": {"log10_prefactor_per_second_at_250_C": 18.2, "log10_rate_constant_per_second": {"r²SCAN+rVV10": [10.1, 11.7, 12.7], "rev-vdW-DF2": [11.1, 12.5, "at once"], "optB88-vdW": [7.5, 9.5, 10.9], "HSE06-D3(BJ)": [9.7, 11.4, 12.5], "ωB97M-V": [8.9, 10.7, 11.9], "spread": [3.6, 3.0, null]}}}}}, "precursor_on_a_layer_with_one_molecule_missing": {"Ru(0001)": {"cell": "1.57 nm², with 140 atoms in the slab and its layer, 2×2 k-points and a cutoff of 510 eV", "not_searched": ["The clean face's reaction Ru(EtCp)₂ → Ru(EtCp)* + EtCp* wasn't searched here."], "whole_molecule": {"held_by": "no bond or hydrogen bond, going by distances", "shortest_distances_Å": {"its H to the face's Ru": 2.62}, "height_of_its_Ru_above_the_undisturbed_layer's_highest_heavy_atom_Å": 3.3, "bader_charge_of_the_bound_molecule_e": -0.03, "binding_energy_eV": {"r²SCAN+rVV10": -1.07, "rev-vdW-DF2": -0.88, "optB88-vdW": -1.21, "spread": "0.33 eV (31%)"}, "vibrations": "estimated", "desorption": {"log10_prefactor_per_second_at_250_C": 18.2, "log10_rate_constant_per_second": {"r²SCAN+rVV10": [6.8, 9.0, 10.5], "rev-vdW-DF2": [9.1, 10.8, 12.0], "optB88-vdW": [5.2, 7.7, 9.4], "spread": [3.9, 3.1, 2.6]}}}, "fastest_reaction_by_r²SCAN+rVV10_at_250_C": {"equation": "Ru(EtCp)₂ → C₁₄H₁₇Ru* + H*, by C–H scission", "doubts": ["Some of these results are doubtful; see the notes after them."], "sort": "scission of one of its C–H bonds", "lengths_at_its_top_Å": {"C–H, parting": 1.49}, "reaction_energy_eV": {"r²SCAN+rVV10": -1.42, "rev-vdW-DF2": -0.96, "optB88-vdW": -1.02, "spread": "0.46 eV (32%)"}, "vibrations": "estimated", "log10_prefactor_per_second_at_250_C": 13.0, "notes_on_the_results": {"doubts": ["By r²SCAN+rVV10 at 250 °C its H could return within a second, so its rate holds only if that H is carried off."]}}, "other_reactions": [{"equation": "[C₂H₂N₃]H* + Ru(EtCp)₂ → [C₂H₂N₃]Ru(EtCp)* + EtCpH, where the inhibitor's group is in square brackets", "doubts": ["Some of these results are doubtful; see the notes after them."], "r²SCAN+rVV10": {"reaction_energy_with_the_by_product_in_the_gas_eV": 0.38}, "notes_on_the_results": {"doubts": ["Its saddle wasn't followed down to the reactants and the products."]}}]}, "SiO₂": {"note": "These take the layer as given, though r²SCAN+rVV10 doesn't show it to stay at 150 or 250 or 350 °C.", "cell": "1.45 nm², with 121 atoms in the slab and its layer, 1×1 k-points and a cutoff of 540 eV", "whole_molecule": {"held_by": "no bond or hydrogen bond, going by distances", "shortest_distances_Å": {"its H to the face's O": 2.33}, "height_of_its_Ru_above_the_undisturbed_layer's_highest_heavy_atom_Å": 1.0, "bader_charge_of_the_bound_molecule_e": 0.02, "binding_energy_eV": {"r²SCAN+rVV10": -0.9, "rev-vdW-DF2": -0.85, "optB88-vdW": -1.18, "HSE06-D3(BJ)": -0.99, "ωB97M-V": -0.98, "spread": "0.33 eV (37%)"}, "vibrations": "estimated", "desorption": {"log10_prefactor_per_second_at_250_C": 18.2, "log10_rate_constant_per_second": {"r²SCAN+rVV10": [8.9, 10.7, 11.9], "rev-vdW-DF2": [9.4, 11.1, 12.2], "optB88-vdW": [5.6, 8.0, 9.6], "HSE06-D3(BJ)": [7.8, 9.8, 11.1], "ωB97M-V": [7.9, 9.9, 11.2], "spread": [3.8, 3.1, 2.6]}}}, "fastest_reaction_by_r²SCAN+rVV10_at_250_C": {"equation": "O–H* + Ru(EtCp)₂ → O–Ru(EtCp)* + EtCpH", "sort": "exchange of its EtCp with the face's O–H", "lengths_at_its_top_Å": {"O–H, parting": 1.21, "H–C, forming": 1.38, "Ru–O, forming": 2.22}, "reaction_energy_with_the_by_product_in_the_gas_eV": {"r²SCAN+rVV10": 1.7, "rev-vdW-DF2": 1.69, "optB88-vdW": 1.42, "HSE06-D3(BJ)": 1.78, "ωB97M-V": 1.76, "spread": "0.36 eV (21%)"}, "desorption_barrier_of_the_by_product_eV": {"r²SCAN+rVV10": 1.29, "rev-vdW-DF2": 1.21, "optB88-vdW": 1.48, "HSE06-D3(BJ)": 1.12, "ωB97M-V": 1.26, "spread": "0.36 eV (28%)"}, "vibrations": "estimated", "log10_prefactor_per_second_at_250_C": 12.4}}}, "comparison": {"about": "These are calculated steps on ideal slabs, and no forecast of whether or where a film grows, even where the methods agree. A rule that we built on such steps called 22 of 50 published cases of selective deposition rightly (44%), where always saying “no selectivity” gets 25. What follows comes from the same states as the rates above. The precursor's uptake is how often an empty site gains it for at least a second. Where the bound molecule stays that long, every collision is assumed to count, less any that a calculated saddle before that state turns back. Otherwise it's the collisions times the chance of its likeliest reaction that leaves its central atom there. It has a range where a product can fall back or carry that atom off, or where the whole molecule, if it ignored its neighbours, would fill most sites but leaves within a second, as the further step that uses that state up takes a second or no time. Where r²SCAN+rVV10 has a by-product leave within that second, its calculated exit is the further step, and gives no range. By our own criterion the inhibitor stays where a lone molecule takes the layer's form within 100 s at 100 Pa, and then can't return to the gas within a second. A form that loses an H to a metal, or an acidic one to a bare metallic nitride's N or a metal's adsorbed O (whose hop to the metal is assumed), stays instead unless it's over 0.2 eV uphill in free energy, with that H adsorbed or gone as H₂ at 0.1 Pa, and always where we lack the H's energy. The layer is then taken to be complete, unless heat removes one of its molecules, or takes one over the top of a scission on a metal (other than a β hydrogen's), within a second, which may only thin it, and the precursor then has no rate. Nor has it where a form that wouldn't last crosses such a top, or loses one of two fragments other than H, sooner than it returns to the gas. Otherwise, where no form stays the surface is taken to be clean, though a few molecules may still break there, and where only another form does, whose layer wasn't calculated, the precursor has no rate. A layer is full by our own cut-off on what a further molecule gains, and a missing molecule's site is as it was before the inhibitor came. Further bonds, cross-links and reactions of a molecule's leftover ligands are left out, and only a few sorts of loss were searched. A form that has given off a by-product is assumed not to return, though on a hydroxylated oxide it might, by taking a neighbouring OH's proton.", "the_inhibitor's_fate": {"Ru(0001)": {"note": "These leave out its decomposition, which has no calculated rate.", "r²SCAN+rVV10": ["stays unless it decomposes", "stays unless it decomposes", "stays unless it decomposes"], "rev-vdW-DF2": ["stays unless it decomposes", "stays unless it decomposes", "stays unless it decomposes"], "optB88-vdW": ["stays unless it decomposes", "stays unless it decomposes", "stays unless it decomposes"]}, "SiO₂": {"r²SCAN+rVV10": ["reacts too slowly to stay", "reacts too slowly to stay", "reacts too slowly to stay"], "rev-vdW-DF2": ["reacts too slowly to stay", "reacts too slowly to stay", "reacts too slowly to stay"], "optB88-vdW": ["reacts too slowly to stay", "reacts too slowly to stay", "is thinned by heat"], "HSE06-D3(BJ)": ["reacts too slowly to stay", "reacts too slowly to stay", "reacts too slowly to stay"], "ωB97M-V": ["reacts too slowly to stay", "reacts too slowly to stay", "reacts too slowly to stay"]}}, "at_250_C": {"the inhibitor": "By r²SCAN+rVV10, on Ru(0001) the inhibitor stays unless it decomposes, and on SiO₂ it reacts too slowly to stay. On Ru(0001) one more molecule would still lower the free energy, by about 0.5 eV, so a real layer may be denser, and may block better. On Ru(0001) no rate is given for the layer's loss by heat or H₂. On SiO₂ the inhibitor would react in about 10^2.8 s, so a longer dose or a slightly lower barrier would leave some of it. The film's own surface is like Ru(0001), so in this model further doses of the inhibitor would fare on the film as they do there."}}, "run_times": {"about": "Measured hours of all the calculations that this pair draws on, most of which other records share. A card is a GPU.", "programs": ["dft", "dft", "PET-MAD-S 1.6.0", "dft-python", "simple-dftd3 1.7"], "r²SCAN+rVV10": {"core_hours": 1572.61, "card_hours": 0.26}, "rev-vdW-DF2": {"core_hours": 200.69}, "optB88-vdW": {"core_hours": 195.53}, "HSE06-D3(BJ)": {"core_hours": 51.49, "card_hours": 0.06}, "ωB97M-V": {"core_hours": 230.11, "card_hours": 0.12}, "searches, and other runs": {"core_hours": 551.81, "card_hours": 0.29}}}